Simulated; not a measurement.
{"formula": "TlBSe3", "space_group": "Cc", "property": "infrared spectrum", "method": {"name": "r²SCAN, from the harmonic vibrations at Γ and the Born charges", "program": "dft", "known_error": "In our tests of r²SCAN on 200 measured infrared and Raman lines of 41 crystals, half of the frequencies were within 1.6% and nine in ten within 7%, soft ones worst, but no intensity was compared with a measurement."}, "notes": ["By symmetry, the optical modes are 13A′ + 14A″, seen in both Raman and infrared spectra.", "Only a few kinds of bond are examined in naming a mode's motion, so it may also stretch others.", "The lines are at their harmonic, transverse frequencies. Stability away from Γ wasn't calculated. Intensities are areas, averaged over directions and for a mole of the formula as it's written. A relative one has the largest as 100. Brackets give the direction of the field that is absorbed. Only the main shares of the kinetic energy are given.", "The values leave out spin–orbit coupling."], "caution": "The crystal's structure or ground state is in some doubt; see the notes after the results.", "structure": {"cell": {"a": 7.366, "b": 12.324, "c": 6.207, "beta": 116.77}, "sites": [["Tl", "4a", 0, 0.169, 0], ["B", "4a", 0.0341, 0.4774, 0.5981], ["Se", "4a", 0.208, 0.4481, 0.9583], ["Se", "4a", 0.2748, 0.066, 0.5415], ["Se", "4a", 0.4214, 0.1643, 0.9096]], "relaxed_in": "r²SCAN", "starting_structure": "a measured one from the Crystallography Open Database"}, "values": {"infrared_active_lines": 27, "strongest_line_cm-1": 565, "its_intensity_km_per_mol": 353, "total_intensity_km_per_mol": 707, "highest_polar_longitudinal_frequency_cm-1": 660, "lines": [{"frequency_cm-1": 26, "symmetry": "A″ (∥ b)", "relative_intensity": 6, "raman_active": true, "kinetic_energy": "Tl 74%, Se 24%"}, {"frequency_cm-1": 29, "symmetry": "A″ (∥ b)", "relative_intensity": 3, "raman_active": true, "kinetic_energy": "Tl 61%, Se 39%"}, {"frequency_cm-1": 30, "symmetry": "A′ (⊥ b)", "relative_intensity": 0, "raman_active": true, "kinetic_energy": "Tl 97%"}, {"frequency_cm-1": 38, "symmetry": "A′ (⊥ b)", "relative_intensity": 12, "raman_active": true, "kinetic_energy": "Tl 54%, Se 44%"}, {"frequency_cm-1": 38, "symmetry": "A″ (∥ b)", "relative_intensity": 0, "raman_active": true, "kinetic_energy": "Se 80%, Tl 20%"}, {"frequency_cm-1": 41, "symmetry": "A″ (∥ b)", "relative_intensity": 3, "raman_active": true, "kinetic_energy": "Tl 92%"}, {"frequency_cm-1": 47, "symmetry": "A′ (⊥ b)", "relative_intensity": 7, "raman_active": true, "kinetic_energy": "Tl 54%, Se 45%"}, {"frequency_cm-1": 76, "symmetry": "A″ (∥ b)", "relative_intensity": 0, "raman_active": true, "kinetic_energy": "Se 91%"}, {"frequency_cm-1": 79, "symmetry": "A′ (⊥ b)", "relative_intensity": 2, "raman_active": true, "kinetic_energy": "Se 97%"}, {"frequency_cm-1": 97, "symmetry": "A′ (⊥ b)", "relative_intensity": 2, "raman_active": true, "kinetic_energy": "Se 97%"}, {"frequency_cm-1": 128, "symmetry": "A″ (∥ b)", "relative_intensity": 0, "raman_active": true, "kinetic_energy": "Se 100%"}, {"frequency_cm-1": 137, "symmetry": "A′ (⊥ b)", "relative_intensity": 3, "raman_active": true, "kinetic_energy": "Se 97%"}, {"frequency_cm-1": 141, "symmetry": "A′ (⊥ b)", "relative_intensity": 0, "raman_active": true, "kinetic_energy": "Se 98%"}, {"frequency_cm-1": 144, "symmetry": "A″ (∥ b)", "relative_intensity": 0, "raman_active": true, "kinetic_energy": "Se 98%"}, {"frequency_cm-1": 151, "symmetry": "A″ (∥ b)", "relative_intensity": 0, "raman_active": true, "kinetic_energy": "Se 95%"}, {"frequency_cm-1": 185, "symmetry": "A′ (⊥ b)", "relative_intensity": 0, "raman_active": true, "kinetic_energy": "Se 98%"}, {"frequency_cm-1": 202, "symmetry": "A″ (∥ b)", "relative_intensity": 0, "raman_active": true, "kinetic_energy": "Se 98%"}, {"frequency_cm-1": 227, "symmetry": "A′ (⊥ b)", "relative_intensity": 0, "raman_active": true, "kinetic_energy": "Se 100%"}, {"frequency_cm-1": 232, "symmetry": "A″ (∥ b)", "relative_intensity": 0, "raman_active": true, "kinetic_energy": "Se 100%"}, {"frequency_cm-1": 263, "symmetry": "A′ (⊥ b)", "relative_intensity": 2, "raman_active": true, "kinetic_energy": "Se 100%"}, {"frequency_cm-1": 274, "symmetry": "A″ (∥ b)", "relative_intensity": 0, "raman_active": true, "kinetic_energy": "Se 100%"}, {"frequency_cm-1": 545, "symmetry": "A″ (∥ b)", "relative_intensity": 1, "raman_active": true, "kinetic_energy": "B 94%", "motion": "stretches B–Se"}, {"frequency_cm-1": 552, "symmetry": "A′ (⊥ b)", "relative_intensity": 0, "raman_active": true, "kinetic_energy": "B 94%", "motion": "stretches B–Se"}, {"frequency_cm-1": 565, "symmetry": "A′ (⊥ b)", "relative_intensity": 100, "raman_active": true, "kinetic_energy": "B 93%", "motion": "stretches B–Se"}, {"frequency_cm-1": 579, "symmetry": "A″ (∥ b)", "relative_intensity": 14, "raman_active": true, "kinetic_energy": "B 93%", "motion": "stretches B–Se"}, {"frequency_cm-1": 642, "symmetry": "A′ (⊥ b)", "relative_intensity": 40, "raman_active": true, "kinetic_energy": "B 94%", "motion": "stretches B–Se"}, {"frequency_cm-1": 660, "symmetry": "A″ (∥ b)", "relative_intensity": 0, "raman_active": true, "kinetic_energy": "B 98%", "motion": "stretches B–Se"}]}, "ground_state": {"method": "r²SCAN", "program": "dft", "energy_above_hull_meV_per_atom": 5, "magnetic_order": "none"}, "notes_on_the_results": {"notes": ["The Born charges, as means over directions and each element's atoms, are 2.21 for Tl, 1.18 for B and −1.13 for Se. A line's dipole needn't follow from the mean Born charges, since their principal values run from 0.56 to 1.84 for B and from −2.25 to −0.13 for Se.", "The remaining notes are on the crystal's structure and ground state.", "An estimate puts this formula's other structure higher. It rests on a stored DFT result in the DFT code's r²SCAN+rVV10, shifted by a fit to the scale of the DFT code's r²SCAN. Only the shift depends on a structure that a learned potential relaxed.", "Without spin–orbit coupling, a narrow gap in r²SCAN of a compound of Sb, Te, Hg or Tl can be too wide as well as too narrow."]}, "run_times": {"this_property": ["r²SCAN DFPT Γ-point phonons, permittivity and Born charges with their ground state (10 atoms, 60 k-points, further k-points of its own for the field's response): 66 s on 16 vCPUs (AMD EPYC).", "r²SCAN DFPT Γ-point phonons with their ground state (10 atoms, 252 k-points): 75 s on 16 vCPUs (AMD EPYC).", "Together these used 38 vCPU-minutes."]}}